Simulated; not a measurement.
{"formula": "NpNi2Ge2", "space_group": "I4/mmm", "property": "magnetic ground state among collinear orders", "method": {"name": "r²SCAN", "program": "dft", "known_error": "On compounds of Ce, Yb and the actinides in our tests, it told rightly whether a magnet has a net moment or is an antiferromagnet in 29 of 41, and gave moments to 30 of 43 that have no magnetic order."}, "notes": ["The moments are spins alone, and a site's is that within a sphere whose radius is about 0.4 of its atom's shortest bond.", "The values with spin–orbit coupling rest on a further run, with no atom moved and the spins started along c. All the others leave it out.", "One compound that might be among its lowest competing phases, NpNi₅Ge₃ (structure by analogy, space group Pnma, with 36 atoms in its primitive cell), went uncalculated, so the energy above the hull may be too low.", "A partly filled 5f shell has several states in r²SCAN, and a calculation can end in one that is up to 0.1 eV per atom above the lowest, with another gap and another ranking of the magnetic orders. In our tests, r²SCAN's volumes for metals with moments on uranium, plutonium or americium ran from 6% too small to 15% too large.", "The moments on neptunium are the spins alone, without the orbital moment, which opposes the spin and is usually as large or larger. The real moments on neptunium, and their order, may be quite different, and in many such metals they vanish.", "DFT can miss strong correlation in the 5f bands of neptunium, so the real states at the Fermi level may be quite different.", "r²SCAN can give a metal moments that are too large, or that the real one lacks, and can choose the wrong order."], "caution": "Some of these results are doubtful; see the notes after them.", "values": {"magnetic_order": "antiferromagnetic", "kind_of_order_is_decided_in_this_method": false, "net_moment_μB_per_formula_unit": 0.0, "site_moments_μB": {"Np": [3.67, -3.67]}, "with_spin_orbit": {"sizes_of_spin_moments_μB": {"Np": 3.48}}, "without_it_on_the_same_k_points": {"sizes_of_spin_moments_μB": {"Np": 3.67}}, "list_of_orders_from_another_structure_or_filling": [{"order": "the ground state's order (spins opposed in half of the Np–Np pairs at 4.04 Å and 2/3 at 5.71 Å)", "energy_meV_per_magnetic_atom": -237}, {"order": "spins opposed in all of the Np–Np pairs at 4.04 Å and 1/3 at 5.71 Å", "energy_meV_per_magnetic_atom": -157}, {"order": "spins opposed in none of the Np–Np pairs at 4.04 Å and 2/3 at 5.71 Å", "energy_meV_per_magnetic_atom": -12.5}, {"order": "parallel spins", "energy_meV_per_magnetic_atom": 0}]}, "structure": {"cell": {"a": 4.042, "c": 9.882}, "sites": [["Np", "2a", 0, 0, 0], ["Ni", "4d", 0, 0.5, 0.25], ["Ge", "4e", 0, 0, 0.3711]], "relaxed_in": "r²SCAN", "starting_structure": "a calculated one from the Materials Project"}, "ground_state": {"method": "r²SCAN", "program": "dft", "energy_above_hull_meV_per_atom": 0}, "notes_on_the_results": {"notes": ["By their coarse meshes of k-points, the list's energies can be several meV off.", "The runs in the list of orders had another structure, spin state or filling of the orbitals than the ground state, so their energies don't measure the coupling of its spins.", "Spins are opposed in half of the Np–Np pairs at 4.04 Å and in 2/3 at 5.71 Å. The spins form alternating (101) layers, 3.7 Å apart.", "This is the lowest state found from four collinear starts. The list's distances and energies, per Np, are from rougher runs with fewer k-points, on the structure relaxed from parallel spins. With the full k-points, this state lies 262 meV per Np below parallel spins. Relaxing the crystal in its magnetic order failed or led to another order, so its structure is not its own minimum.", "Its orders lie further apart than couplings of spins could put them, mostly by their fillings of the 5f orbitals, so the order is in doubt."]}}